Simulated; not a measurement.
{"formula": "Zr2Pd9Sb", "space_group": "P4/mmm", "property": "plasma frequency and Fermi velocity", "method": {"name": "r²SCAN", "program": "The DFT code and BoltzTraP2 26.3.1", "known_error": "In our tests on 28 metals, its plasma frequencies missed the measured ones by 13% in the median and were mostly too high, most of all in the magnets Fe and FeSn, at 1.7 and 2.6 times the measured."}, "notes": ["BoltzTraP2 interpolated the bands from 115 irreducible k-points. The sums over the Fermi surface are at 300 K, without spin–orbit coupling. The plasma frequency is Drude's, unscreened. All electrons are taken to have one mean free path λ, which isn't calculated. Correlations that make electrons heavier are left out."], "values": {"plasma_frequency_eV": 2.46, "rms_fermi_velocity_1e5_m_per_s": 3.47, "resistivity_times_mean_free_path_1e-16_ohm_m2": 31.0, "lowest_plasma_frequency_eV": 1.58, "highest_plasma_frequency_eV": 2.79, "resistivity_times_mean_free_path_along_best_axis_1e-16_ohm_m2": 24.3, "resistivity_times_mean_free_path_along_worst_axis_1e-16_ohm_m2": 68.3}, "structure": {"cell": {"a": 4.003, "c": 12.046}, "sites": [["Zr", "2g", 0, 0, 0.3338], ["Pd", "1c", 0.5, 0.5, 0], ["Pd", "2e", 0, 0.5, 0.5], ["Pd", "2h", 0.5, 0.5, 0.3352], ["Pd", "4i", 0, 0.5, 0.1715], ["Sb", "1a", 0, 0, 0]], "relaxed_in": "r²SCAN", "starting_structure": "a calculated one from the Alexandria database"}, "ground_state": {"method": "r²SCAN", "program": "dft", "energy_above_hull_meV_per_atom": 22, "magnetic_order": "none"}, "notes_on_the_results": {"notes": ["The plasma frequency is 2.79 eV in the ab plane and 1.58 along c, with a root mean square of 2.46. On their own k-mesh, these sums have 0.31 states per eV and atom at the Fermi level.", "The resistivity times λ is 24.3 × 10⁻¹⁶ Ω m² in the ab plane and 68.3 along c, with a harmonic mean of 31.0."]}, "run_times": {"this_property": ["r²SCAN single point with band energies (12 atoms, 256 k-points, bands at 50 k-points): 21 s on 4 vCPUs (AMD EPYC).", "r²SCAN single point with band energies, 2 runs (12 atoms, 256 k-points): 18 s (bands at 115 k-points) and 18 s (bands at 320 k-points) on 16 vCPUs (AMD EPYC).", "BoltzTraP2, band interpolation and Boltzmann transport, 2 runs (12 atoms): 4 s (4 bands, 50 irreducible k-points) and 4 s (5 bands, 115 irreducible k-points) on 4 vCPUs (AMD EPYC).", "Together these used 12 vCPU-minutes."]}}